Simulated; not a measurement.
{"formula": "BaRhAsF", "space_group": "P4/nmm", "property": "plasma frequency and Fermi velocity", "method": {"name": "r²SCAN", "program": "The DFT code and BoltzTraP2 26.3.1", "known_error": "In our tests on 28 metals, its plasma frequencies missed the measured ones by 13% in the median and were mostly too high, most of all in the magnets Fe and FeSn, at 1.7 and 2.6 times the measured."}, "notes": ["BoltzTraP2 interpolated the bands from 780 irreducible k-points. The sums over the Fermi surface are at 300 K, without spin–orbit coupling. The plasma frequency is Drude's, unscreened. All electrons are taken to have one mean free path λ, which isn't calculated. Correlations that make electrons heavier are left out.", "These are the figures of the magnetic order that is given, and can change much with that order."], "caution": "Some of these results are doubtful; see the notes after them.", "structure": {"origin_choice": 2, "cell": {"a": 4.215, "c": 9.304}, "sites": [["Ba", "2c", 0.25, 0.25, 0.3313], ["Rh", "2a", 0.75, 0.25, 0], ["As", "2c", 0.25, 0.25, 0.8644], ["F", "2b", 0.75, 0.25, 0.5]], "relaxed_in": "r²SCAN", "starting_structure": "a calculated one from the Alexandria database"}, "values": {"plasma_frequency_eV": 3.16, "rms_fermi_velocity_1e5_m_per_s": 4.99, "resistivity_times_mean_free_path_1e-16_ohm_m2": 25.1, "lowest_plasma_frequency_eV": 0.13, "highest_plasma_frequency_eV": 3.87, "resistivity_times_mean_free_path_along_best_axis_1e-16_ohm_m2": 16.7, "resistivity_times_mean_free_path_along_worst_axis_1e-16_ohm_m2": null, "spin_polarisation_of_current_percent": 28}, "ground_state": {"method": "r²SCAN", "program": "dft", "energy_above_hull_meV_per_atom": 0, "magnetic_order": "ferromagnetic", "kind_of_order_is_decided_in_this_method": false}, "notes_on_the_results": {"notes": ["The plasma frequency is 3.87 eV in the ab plane and 0.13 along c, with a root mean square of 3.16.", "The resistivity times λ is 16.7 × 10⁻¹⁶ Ω m² in the ab plane and 14000 along c, with a harmonic mean of 25.1. A product of over 999 isn't given as a value, since it is only rough, and the k-mesh's noise can make it far too low.", "The mean plasma frequency is 2.53 eV for the majority spin and 1.89 eV for the minority spin, which add in squares. In these sums the two spins have 0.20 and 0.12 states per eV and atom, with root-mean-square velocities of 5.05 and 4.89 × 10⁵ m/s. With one relaxation time, the current's spin polarisation is 28%, in favour of the majority spin.", "A plasma frequency under 0.2 eV may be mostly the k-mesh's noise.", "The remaining notes are on the crystal's structure and ground state.", "The magnetic order is undecided, since the lowest states are too close to rank with confidence. DFT often gives a metal weak moments that the real one lacks, so this one's may not be real.", "The ground state leaves out spin–orbit coupling, which is strong on Rh, and can change or remove the moments, and with them the order and any gap."]}, "run_times": {"this_property": ["r²SCAN single point with band energies, 7 runs (8 atoms, 576 k-points, spin-polarised): from 16 s (bands at 56 k-points) to 40 s (bands at 780 k-points) on 16 vCPUs (AMD EPYC), summing to 3.6 min.", "BoltzTraP2, band interpolation and Boltzmann transport, 4 runs (8 atoms, 8 bands): from 4 s (56 irreducible k-points) to 8 s (780 irreducible k-points) on 4 vCPUs (AMD EPYC), summing to 21 s.", "Together these used 60 vCPU-minutes."]}}